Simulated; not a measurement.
{"formula": "FeTiO3", "space_group": "Pnma", "property": "band gap and magnetic moments under pressure", "method": {"name": "r²SCAN+U (U = 2.5 eV on Fe and 1.4 eV on Ti), from cells of slightly less and more volume with the shape and atoms relaxed, at 0 K", "program": "dft", "known_error": "In our tests of r²SCAN on nine mostly stiff crystals without moments, the gap's dE/d ln V was on average 1.0 eV from the measured one and its dE/dP 7 meV per GPa, though a soft crystal's error per GPa can be many times that, and those tests say nothing of a magnet's slopes."}, "notes": ["The remaining notes are on the crystal's structure and ground state.", "In our tests on oxides, the gap in r²SCAN with a U missed measured ones by 0.5 eV on average, and was about as often too wide as too narrow.", "r²SCAN+U can choose the wrong magnetic order, or give one to a crystal that really has none."], "caution": "Some of these results are doubtful; see the notes after them.", "structure": {"cell": {"a": 5.224, "b": 7.477, "c": 5.193}, "sites": [["Fe", "4c", 0.0374, 0.25, 0.5108], ["Ti", "4a", 0, 0, 0], ["O", "4c", 0.4395, 0.25, 0.6056], ["O", "8d", 0.1794, 0.5573, 0.6743]], "relaxed_in": "r²SCAN+U (U = 2.5 eV on Fe and 1.4 eV on Ti)", "starting_structure": "a calculated one from the Open Quantum Materials Database"}, "values": {"gap_slope_with_pressure_meV_per_GPa": -4.5, "gap_slope_with_log_volume_eV": 0.98, "least_direct_gap_slope_with_log_volume_eV": 0.84, "log_moment_slope_with_log_volume": 0.08, "hydrostatic_bulk_modulus_GPa": 216}, "measured": ["Measured on FeTiO3 (ilmenite, R-3): bulk modulus 177 GPa (K' fixed at 4, high-pressure X-ray diffraction).", "Measured on FeTiO3 (ilmenite, R-3): bulk modulus 170 GPa.", "Measured on FeTiO3 (ilmenite, R-3): bulk modulus 170 GPa (refined with K' = 8)."], "ground_state": {"method": "r²SCAN+U", "program": "dft", "energy_above_hull_meV_per_atom": 63, "band_gap_eV": 1.48, "magnetic_order": "antiferromagnetic"}, "notes_on_the_results": {"notes": ["With 2% less and more volume (steps of 0.02 in ln V), and the shape and atoms relaxed, in the same magnetic order, the pressure changes by +4.50 and −4.14 GPa, which is a bulk modulus of 216 GPa. Each 1% of volume changes a by 0.30%, b by 0.35% and c by 0.35%.", "The r²SCAN+U gap changes by −19 meV when squeezed and by +20 meV when stretched, so dE/d ln V is 0.98 eV and dE/dP is −4.5 meV per GPa.", "The least direct gap changes by −16 meV when squeezed and by +17 meV when stretched, so its dE/d ln V is 0.84 eV and its dE/dP is −3.9 meV per GPa.", "The integral of the spin density's size, which is 0.77 μB per atom, changes by −0.17% when squeezed and by +0.16% when stretched, so d ln m/d ln V is 0.08.", "A slope of under 1 eV in the volume is within the method's error, so even its sign is unsure.", "The remaining notes are on the crystal's structure and ground state.", "The crystal lies 63 meV per atom above another structure of this formula, one from the Materials Project in space group P-1."]}, "run_times": {"this_property": ["r²SCAN+U relaxation in a fixed cell, 6 runs (20 atoms, 200 k-points, spin-polarised): from 37 s (2 steps) to 61 s (4 steps) on 16 vCPUs (AMD EPYC), summing to 4.7 min.", "r²SCAN+U single point with band energies, 3 runs (20 atoms, 200 k-points, bands at 46 k-points, spin-polarised): 25 to 30 s each on 16 vCPUs (AMD EPYC), summing to 83 s.", "Together these used 97 vCPU-minutes."]}}